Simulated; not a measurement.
{"formula": "LaPt2GaAl", "space_group": "P4/nmm", "property": "Bader charges", "method": {"name": "r²SCAN, with Bader's analysis of the density", "program": "our DFT code", "known_error": "In our tests on over 100 crystals, our DFT code's and VASP's mean charges of an element differed by 0.01 e in the median, and by about 0.3 e at most, in perchlorates, where our DFT code's match a calculation with all the electrons."}, "notes": ["Sites are numbered by element in the order of the structure's list, and are given only where an element's atoms differ by 0.05 e or more.", "A Bader charge is not an oxidation state: in a salt it's usually smaller, and in an alloy it also counts how the atoms share the space.", "Our own script averages the atoms' charges, and gives any maximum of the density on a bond between two like atoms of a non-metal or metalloid to those atoms.", "Electrons between the atoms, as in an electride, count as an atom's unless the density has a maximum there.", "The values leave out spin–orbit coupling."], "structure": {"origin_choice": 2, "cell": {"a": 4.413, "c": 10.037}, "sites": [["La", "2c", 0.25, 0.25, 0.2534], ["Pt", "2a", 0.75, 0.25, 0], ["Pt", "2c", 0.25, 0.25, 0.6326], ["Ga", "2b", 0.75, 0.25, 0.5], ["Al", "2c", 0.25, 0.25, 0.8787]], "relaxed_in": "r²SCAN", "starting_structure": "a calculated one from the Open Quantum Materials Database"}, "values": {"mean_charges_e": {"La": 1.66, "Pt": -1.97, "Ga": 0.37, "Al": 1.91}, "charges_of_unlike_sites_e": {"Pt1": -2.0, "Pt2": -1.93}, "mean_basin_volumes_Å3": {"La": 21.1, "Pt": 27.6, "Ga": 14.7, "Al": 6.7}}, "ground_state": {"method": "r²SCAN", "program": "our DFT code", "energy_above_hull_meV_per_atom": 0, "magnetic_order": "none"}, "run_times": {"this_property": ["Our DFT code, r²SCAN single point with Bader charges (10 atoms, 432 k-points): 34 s on 4 vCPUs (AMD EPYC)."]}}